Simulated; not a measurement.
{"formula": "YMnSi2", "space_group": "Pnma", "property": "relaxed structure and formation energy", "method": {"name": "r²SCAN", "program": "dft", "known_error": "On magnetic metals in our tests, it missed measured formation enthalpies by 0.08 eV per atom and volumes by 2% on average. Its competing phases and elements may have used any of our builds. Put on one zero, their energies agreed within 0.13 meV per atom in nine of ten, but about one magnetic run in fifty ended in another state."}, "notes": ["A learned potential took the relaxation's first steps, and DFT finished it. No distortion of lower symmetry was looked for, except any that an order of spins or orbitals brings, so the crystal may be unstable against one.", "The hull is built from a list of measured and predicted phases of these elements, in the same method. Most of those were relaxed by a learned potential and then loosely by DFT, which in a few left the potential's cell as it was.", "In our tests the cohesive energies of 22 transition metals missed by 0.4 eV per atom on average, and a compound carries its elements' errors in proportion.", "The states at the Fermi level are averaged over about 0.1 eV.", "A label such as Si1 counts that element's sites, in the structure's order.", "The formation energy is relative to hcp Y (ferromagnetic in r²SCAN, unlike the real metal; the moments lower that metal by about 40 meV per Y atom), antiferromagnetic δ-Mn (lower in r²SCAN than its usual form) and diamond Si.", "r²SCAN can give a metal moments that are too large, or that the real one lacks, and can choose the wrong order."], "structure": {"cell": {"a": 7.285, "b": 3.831, "c": 9.97}, "sites": [["Y", "4c", 0.1385, 0.25, 0.1298], ["Mn", "4c", 0.4915, 0.25, 0.8961], ["Si", "4c", 0.1636, 0.25, 0.8142], ["Si", "4c", 0.2199, 0.25, 0.4331]], "relaxed_in": "r²SCAN", "before_relaxation": {"source": "a calculated one from the Alexandria database", "space_group": "Pnma", "cell": {"a": 7.138, "b": 3.836, "c": 9.853}, "sites": [["Y", "4c", 0.1395, 0.25, 0.1309], ["Mn", "4c", 0.4886, 0.25, 0.8933], ["Si", "4c", 0.1625, 0.25, 0.8124], ["Si", "4c", 0.2095, 0.25, 0.4337]]}}, "values": {"formation_energy_eV_per_atom": -0.659, "energy_above_hull_meV_per_atom": 0, "cohesive_energy_eV_per_atom": 4.83, "band_gap_eV": 0.0, "states_at_fermi_level_per_eV_per_atom": 0.55, "unenhanced_sommerfeld_coefficient_mJ_per_K2_per_mol_of_atoms": 1.29, "density_g_per_cm3": 4.77, "volume_Å3_per_atom": 17.39, "magnetic_order": "antiferromagnetic", "kind_of_order_is_decided_in_this_method": true, "net_moment_μB_per_formula_unit": 0.0, "dimensions_of_bonding": 3, "is_polar": false, "nearest_neighbours_Å": {"Mn–Si": 2.38, "Si–Si": 2.41, "Y–Si": 2.93}, "neighbours": {"Y": "9 Si at 2.93 to 3.15 Å and 5 Mn (2 at 3.32, 2 at 3.41 and 1 at 3.47 Å)", "Mn": "5 Si at 2.38 to 2.52 Å, 2 Mn at 2.82 Å and 5 Y (2 at 3.32, 2 at 3.41 and 1 at 3.47 Å)", "Si1": "2 Si at 2.41 Å, 2 Mn at 2.44 and 2.52 Å and 5 Y (2 at 2.97, 2 at 3.02 and 1 at 3.15 Å)", "Si2": "3 Mn (1 at 2.38 and 2 at 2.48 Å), 2 Si at 2.41 Å and 4 Y (2 at 2.93, 1 at 3.08 and 1 at 3.11 Å)"}, "shortest_distances_of_other_pairs_Å": {"Y–Y": 3.8}, "lowest_mixture_of_other_formulas": [{"formula": "Y2Mn3Si5", "space_group": "P4/mnc", "share_of_atoms": 0.357, "formation_energy_eV_per_atom": -0.582, "structure_is_from": "the Materials Project"}, {"formula": "YMn2Si2", "space_group": "I4/mmm", "share_of_atoms": 0.357, "formation_energy_eV_per_atom": -0.631, "structure_is_from": "the Materials Project"}, {"formula": "Y3Si5", "space_group": "P-62c", "share_of_atoms": 0.286, "formation_energy_eV_per_atom": -0.725, "structure_is_from": "our own calculations"}], "energy_above_that_mixture_meV_per_atom": -19}, "notes_on_the_results": {"notes": ["Another structure of this formula, one built by analogy with a form of SmMnSi₂, in space group Cmcm, lies 14 meV per atom above the crystal."]}, "run_times": {"relaxation_and_ground_state": ["The learned potential PET-OMat, first guess at the structure, which DFT may not use (16 atoms): 11 s on 4 vCPUs (AMD EPYC).", "r²SCAN single point, 2 runs (16 atoms): 17 s (120 k-points, light settings) and 19 s (36 k-points, spin-polarised) on 4 vCPUs (Intel Xeon).", "r²SCAN single point, 15 runs (spin-polarised): from 11 s (16 atoms, 144 k-points, light settings) to 47 s (32 atoms, 72 k-points, light settings) on 16 vCPUs (Intel Xeon), summing to 5.8 min.", "r²SCAN relaxation, 2 runs (16 atoms, 144 k-points, spin-polarised): 30 s (5 steps) and 31 s (6 steps) on 16 vCPUs (Intel Xeon).", "r²SCAN single point with band energies (16 atoms, 336 k-points, bands at 252 k-points, spin-polarised): 53 s on 16 vCPUs (Intel Xeon).", "Together these used 2.1 vCPU-hours."]}}